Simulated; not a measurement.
{"material": "amorphous SiO₂/largely crystalline HfO₂ with an oxide layer of 50% Ta and 50% Tl", "family": "dipole layers between amorphous silica and largely crystalline hafnia", "design": {"dopant": "Tl", "codopant": "Ta", "share": 50}, "added_cations_1e14_per_cm2": {"Ta": 3.63, "Tl": 3.63}, "method": "Learned potentials made this structure. NEP89 quenched the two films, and PET-MAD relaxed them, and then, with every mass set to 25 u, melted the middle of the stack at 5000 K, held it at 3200 K for 4.5 ps, cooled it to 1400 K in 9 ps and then to 100 K, and relaxed it. r²SCAN at 500 eV (PAW, Γ point, dipole correction) then relaxed it for up to 12 steps, towards 0.12 eV/Å. Atoms tagged 0 stayed where the potentials put them, and those tagged 2 moved as one body. The undoped stacks' and crystalline oxides' values were calculated beforehand in the DFT code, with the same PAW files. A threshold shift is the vacuum step of a blank, which is the same stack with a layer of HfO₂, less this stack's.", "check_against_measurements": "This method missed its check: for six elements, differences between mean shifts were 0.32 V off, where 0.25 was allowed and predicting no change gives 0.44. That supports a large change's direction, and not its size. The other quantities are unchecked. No measured shift was compared for Tl.", "limits": "There is no silicon channel, gate metal or fixed charge, and the layer was put at the interface by hand. The potentials have no explicit long-range electrostatics. PET-MAD's energies favour large dipoles more than r²SCAN's do, so it probably exaggerates differences between layers. The slab's free faces can set its gap. The melt's height is fixed by an assumed volume for each oxide, which the added thickness mostly repeats.", "note": "This is one small glass. Its step scatters from glass to glass by 0.6 to 1.2 V, depending on the layer, so only the mean of many is a prediction. A state's shares are as the DFT code divides it among the atoms, and another division would give other shares.", "zero_of_the_shifts": "The blank only adds HfO₂ to HfO₂, which should shift nothing, yet its vacuum step lies 0.26 ± 0.05 V from that of the stack with no layer, for an unknown cause. So the zero of these shifts is unsure by about that much, and those from the blank were mostly more negative than the measured ones.", "threshold_shift_of_all_cells_V": {"mean": -0.627, "standard_error": 0.073, "cells": 128, "mean_from_the_stack_with_no_layer": -0.362}, "r2SCAN": {"vacuum_step_hafnia_less_silica_eV": -0.356, "slab_gap_eV": 3.571, "highest_filled_state_shares": {"O": 0.96, "Si": 0.0, "Hf": 0.04, "Ta": 0.0, "Tl": 0.0}, "lowest_empty_state_shares": {"O": 0.34, "Si": 0.01, "Hf": 0.04, "Ta": 0.55, "Tl": 0.06}, "threshold_shift_V": -1.346, "largest_force_left_eV_per_angstrom": 0.058, "dopants": {"Ta": {"effective_coordination_number": 5.21, "oxygen_bond_angstrom": 1.95, "share_of_its_oxygens_on_Si": 0.28, "share_of_its_oxygens_on_Hf": 0.61}, "Tl": {"effective_coordination_number": 4.32, "oxygen_bond_angstrom": 2.711, "share_of_its_oxygens_on_Si": 0.5, "share_of_its_oxygens_on_Hf": 0.5}}, "Si_O_Si_bridges": 44, "oxygens_on_one_Si": 9, "O_O_bonds": 0}, "structure_from_the_learned_potentials": {"cell_angstrom": [10.5, 10.5, 29.0], "elements": "O O O O O Si Si Si Si O Si Si O O O O O O O O Si Si O O Si Si O O O O Si O O Si Si O O Si O O Si Si Si Si O Si O O O O O O Si Si O O O Si O O O O O Si O O O O O Si O O Hf O Hf Hf Hf Hf O O O O O O O O O O O Hf O O O O O O O O O O O O O O Hf Hf Hf O O O O O Hf Hf Hf O O O O O Hf Hf Hf Hf Hf Hf O Hf O Hf Hf O O O O O Hf Hf O O Hf O O O O Ta O O O Ta O O Tl O O O O Tl Ta Ta Tl O O Tl", "tags": "01101001111001001110010101100011110000111111101110000111000000000011100122111121112121122122212112121221121221212121121212212222112211112122211211111111111111111111", "positions_angstrom": [[1.5, 6.109, 8.497], [9.072, 1.46, 12.006], [9.549, 9.207, 11.783], [9.453, 1.032, 5.17], [10.1, 6.644, 12.409], [4.208, 8.184, 6.176], [9.647, 2.476, 5.965], [9.179, 5.591, 13.239], [10.43, 7.87, 11.426], [3.295, 9.38, 9.951], [8.178, 4.655, 9.341], [3.072, 6.487, 8.364], [7.533, 4.379, 7.867], [7.331, 5.703, 10.234], [8.498, 3.562, 5.552], [2.8, 2.696, 7.49], [2.503, 1.743, 9.888], [0.484, 2.961, 10.993], [3.965, 8.137, 12.168], [9.347, 2.106, 7.528], [7.524, 4.675, 6.28], [9.447, 2.991, 11.518], [7.769, 8.031, 7.609], [2.324, 2.07, 12.716], [6.704, 9.218, 7.639], [10.481, 6.506, 8.725], [6.46, 7.766, 11.588], [3.265, 4.152, 5.405], [8.193, 6.123, 5.896], [9.105, 8.671, 5.369], [1.622, 1.812, 11.274], [5.745, 9.115, 13.78], [9.211, 0.397, 9.666], [5.443, 8.849, 12.226], [9.963, 10.041, 5.682], [0.976, 9.902, 5.162], [5.645, 8.907, 6.454], [2.952, 1.328, 8.354], [5.373, 10.189, 11.235], [0.852, 0.382, 11.286], [6.623, 6.141, 11.668], [3.015, 8.064, 10.863], [9.752, 0.207, 11.183], [4.282, 3.769, 16.167], [8.385, 3.352, 10.32], [2.338, 2.895, 5.933], [6.188, 10.307, 16.259], [3.436, 6.785, 9.934], [7.645, 5.921, 12.934], [3.351, 7.867, 7.529], [0.69, 3.065, 5.801], [9.98, 10.101, 7.304], [4.397, 5.188, 6.044], [4.759, 10.049, 9.701], [5.845, 9.098, 8.997], [4.112, 3.056, 14.552], [5.934, 4.643, 5.84], [2.359, 10.478, 5.778], [3.961, 5.355, 7.612], [3.424, 9.337, 5.356], [2.252, 0.192, 7.41], [2.692, 1.472, 5.183], [4.458, 0.77, 8.618], [8.807, 7.499, 6.502], [10.143, 7.243, 7.366], [4.354, 6.725, 5.429], [10.108, 7.539, 9.893], [9.675, 5.154, 9.013], [5.318, 5.275, 11.945], [9.003, 0.622, 8.086], [7.481, 0.161, 7.656], [1.534, 8.053, 11.479], [4.0, 5.078, 23.409], [5.15, 3.327, 23.834], [10.366, 8.615, 19.645], [7.372, 3.179, 18.08], [3.357, 6.512, 17.06], [2.188, 10.37, 18.081], [10.4, 3.336, 23.838], [3.299, 1.375, 18.879], [4.014, 6.708, 19.007], [6.329, 3.328, 20.105], [2.708, 3.334, 23.784], [0.914, 1.227, 15.177], [5.471, 5.078, 22.02], [8.971, 0.33, 16.026], [9.249, 5.652, 17.742], [5.47, 8.58, 22.017], [10.397, 10.335, 23.832], [7.736, 10.216, 17.755], [7.955, 10.334, 23.783], [7.997, 8.583, 21.826], [5.471, 1.581, 22.015], [8.806, 1.54, 18.102], [2.705, 10.331, 23.78], [6.626, 5.177, 18.274], [3.84, 3.483, 20.048], [2.749, 1.586, 21.825], [6.41, 8.642, 18.477], [2.748, 8.585, 21.82], [0.984, 6.855, 20.189], [5.147, 10.33, 23.83], [5.145, 6.828, 23.832], [9.393, 4.044, 12.745], [7.647, 6.963, 18.544], [1.336, 10.336, 22.307], [5.024, 1.675, 19.871], [7.998, 5.082, 21.828], [10.396, 6.832, 23.834], [5.599, 10.324, 20.367], [7.954, 6.836, 23.783], [3.937, 0.371, 13.988], [6.589, 3.33, 22.308], [9.988, 1.573, 19.795], [1.339, 3.336, 22.309], [3.893, 4.548, 17.83], [8.974, 10.175, 19.606], [8.0, 1.586, 21.827], [1.505, 6.491, 16.261], [7.957, 3.334, 23.784], [5.078, 5.062, 19.648], [3.998, 8.579, 23.406], [9.248, 8.583, 23.411], [10.289, 5.165, 19.71], [6.585, 6.83, 22.308], [9.251, 5.082, 23.412], [2.704, 6.835, 23.776], [4.003, 1.58, 23.408], [4.2, 8.03, 16.067], [2.411, 3.214, 18.622], [6.586, 10.331, 22.308], [0.22, 8.585, 22.021], [0.48, 3.603, 15.833], [9.038, 3.501, 19.506], [8.673, 8.411, 17.519], [9.044, 6.936, 19.901], [9.252, 1.585, 23.412], [4.946, 8.481, 19.827], [0.221, 1.589, 22.021], [2.749, 5.08, 21.823], [1.334, 6.834, 22.304], [0.797, 8.934, 17.931], [6.234, 6.792, 20.237], [0.22, 5.084, 22.019], [1.001, 10.422, 20.118], [2.761, 1.65, 14.714], [4.103, 5.335, 15.613], [0.752, 1.684, 18.006], [6.381, 1.403, 18.417], [0.055, 5.29, 16.406], [8.538, 3.167, 16.319], [9.577, 5.772, 14.795], [3.18, 5.433, 13.253], [5.778, 3.261, 16.571], [2.944, 2.764, 16.53], [3.133, 0.127, 16.222], [0.99, 3.243, 20.198], [6.815, 2.396, 14.483], [4.739, 9.679, 15.364], [9.985, 1.887, 16.422], [5.141, 2.967, 11.37], [3.526, 9.176, 18.692], [1.083, 4.784, 18.169], [10.317, 8.784, 15.438]]}, "structure_after_r2SCAN": {"cell_angstrom": [10.5, 10.5, 29.0], "elements": "O O O O O Si Si Si Si O Si Si O O O O O O O O Si Si O O Si Si O O O O Si O O Si Si O O Si O O Si Si Si Si O Si O O O O O O Si Si O O O Si O O O O O Si O O O O O Si O O Hf O Hf Hf Hf Hf O O O O O O O O O O O Hf O O O O O O O O O O O O O O Hf Hf Hf O O O O O Hf Hf Hf O O O O O Hf Hf Hf Hf Hf Hf O Hf O Hf Hf O O O O O Hf Hf O O Hf O O O O Ta O O O Ta O O Tl O O O O Tl Ta Ta Tl O O Tl", "tags": "01101001111001001110010101100011110000111111101110000111000000000011100122111121112121122122212112121221121221212121121212212222112211112122211211111111111111111111", "positions_angstrom": [[1.5, 6.109, 8.497], [9.058, 1.493, 11.986], [9.542, 9.243, 11.763], [9.453, 1.032, 5.17], [9.953, 6.605, 12.109], [4.208, 8.184, 6.176], [9.647, 2.476, 5.965], [9.072, 5.64, 13.062], [10.421, 7.926, 11.349], [3.272, 9.408, 9.944], [8.16, 4.683, 9.332], [3.072, 6.487, 8.364], [7.533, 4.379, 7.867], [7.253, 5.716, 10.149], [8.498, 3.562, 5.552], [2.8, 2.696, 7.49], [2.45, 1.747, 9.83], [0.447, 2.992, 10.934], [3.962, 8.206, 12.159], [9.347, 2.106, 7.528], [7.524, 4.675, 6.28], [9.419, 3.017, 11.47], [7.769, 8.031, 7.609], [2.463, 2.233, 12.52], [6.704, 9.218, 7.639], [10.497, 6.553, 8.732], [6.407, 7.762, 11.454], [3.265, 4.152, 5.405], [8.193, 6.123, 5.896], [9.105, 8.671, 5.369], [1.61, 1.874, 11.206], [5.889, 9.149, 13.653], [9.238, 0.426, 9.661], [5.466, 8.868, 12.142], [9.963, 10.041, 5.682], [0.976, 9.902, 5.162], [5.645, 8.907, 6.454], [2.952, 1.328, 8.354], [5.399, 10.214, 11.173], [0.852, 0.445, 11.34], [6.505, 6.138, 11.555], [2.996, 8.101, 10.87], [9.758, 0.245, 11.185], [4.555, 4.048, 15.712], [8.364, 3.365, 10.278], [2.338, 2.895, 5.933], [6.372, 10.556, 15.956], [3.411, 6.827, 9.931], [7.514, 5.877, 12.822], [3.351, 7.867, 7.529], [0.69, 3.065, 5.801], [9.98, 10.101, 7.304], [4.397, 5.188, 6.044], [4.748, 10.046, 9.676], [5.816, 9.078, 8.97], [4.358, 3.262, 14.145], [5.934, 4.643, 5.84], [2.359, 10.478, 5.778], [3.961, 5.355, 7.612], [3.424, 9.337, 5.356], [2.252, 0.192, 7.41], [2.692, 1.472, 5.183], [4.458, 0.77, 8.618], [8.807, 7.499, 6.502], [10.143, 7.243, 7.366], [4.354, 6.725, 5.429], [10.208, 7.725, 9.781], [9.65, 5.246, 9.086], [5.181, 5.307, 11.776], [9.003, 0.622, 8.086], [7.481, 0.161, 7.656], [1.523, 8.071, 11.524], [4.296, 5.44, 22.944], [5.446, 3.689, 23.369], [10.533, 8.947, 19.144], [7.638, 3.555, 17.631], [3.372, 6.662, 16.715], [2.408, 10.69, 17.825], [10.696, 3.698, 23.373], [3.607, 1.725, 18.467], [4.27, 7.037, 18.575], [6.63, 3.672, 19.632], [3.004, 3.696, 23.32], [1.124, 1.423, 14.853], [5.766, 5.44, 21.555], [9.144, 0.653, 15.676], [9.605, 5.999, 17.397], [5.765, 8.942, 21.552], [10.692, 10.698, 23.368], [7.989, 10.572, 17.411], [8.25, 10.696, 23.318], [8.292, 8.946, 21.361], [5.767, 1.943, 21.55], [9.055, 1.909, 17.707], [3.001, 10.693, 23.315], [6.923, 5.518, 17.822], [4.146, 3.822, 19.656], [3.045, 1.948, 21.36], [6.701, 8.918, 17.999], [3.043, 8.947, 21.356], [1.268, 7.226, 19.707], [5.443, 10.692, 23.365], [5.441, 7.19, 23.368], [9.346, 4.07, 12.69], [7.951, 7.263, 18.163], [1.631, 10.698, 21.842], [5.336, 2.006, 19.425], [8.294, 5.444, 21.363], [10.692, 7.195, 23.369], [6.019, 10.666, 19.869], [8.249, 7.199, 23.318], [4.183, 0.563, 13.731], [6.884, 3.692, 21.843], [10.218, 1.973, 19.407], [1.634, 3.699, 21.844], [4.234, 4.823, 17.423], [9.239, 10.604, 19.243], [8.296, 1.948, 21.362], [1.61, 6.784, 15.619], [8.253, 3.696, 23.32], [5.354, 5.409, 19.201], [4.294, 8.941, 22.941], [9.544, 8.945, 22.946], [10.645, 5.547, 19.263], [6.88, 7.192, 21.844], [9.547, 5.445, 22.947], [3.0, 7.197, 23.311], [4.299, 1.942, 22.944], [4.241, 8.258, 15.867], [2.738, 3.538, 18.226], [6.882, 10.694, 21.843], [0.515, 8.947, 21.556], [0.814, 3.858, 15.391], [9.355, 3.869, 19.08], [9.094, 8.804, 17.383], [9.312, 7.23, 19.553], [9.548, 1.947, 22.947], [5.265, 8.814, 19.382], [0.517, 1.951, 21.556], [3.045, 5.442, 21.358], [1.629, 7.196, 21.84], [1.146, 9.183, 17.509], [6.531, 7.115, 19.781], [0.515, 5.446, 21.554], [1.268, 10.766, 19.66], [2.993, 1.845, 14.465], [4.152, 5.577, 15.198], [1.006, 2.046, 17.613], [6.644, 1.778, 17.924], [0.27, 5.53, 15.955], [8.898, 3.577, 15.941], [9.546, 6.002, 14.551], [3.024, 5.446, 12.97], [6.084, 3.623, 16.092], [3.248, 3.033, 16.159], [3.315, 0.408, 15.931], [1.297, 3.648, 19.736], [7.011, 2.24, 14.239], [4.887, 9.862, 15.163], [10.24, 2.194, 16.054], [5.143, 2.906, 11.486], [3.833, 9.602, 18.394], [1.543, 5.243, 17.675], [10.652, 9.129, 15.047]]}, "run_times": ["melt and quench of 2 cells with the learned potential PET-MAD, 64 runs (164 atoms): 2,117 to 5,622 s each on 4 vCPUs (AMD EPYC, Intel Xeon).", "r²SCAN relaxation, 128 runs (164 atoms): 115 to 777 s each on 16 vCPUs (AMD EPYC, Intel Xeon).", "HSE06 single point, 4 runs (164 atoms): 643 to 810 s each on 16 vCPUs (AMD EPYC)."]}